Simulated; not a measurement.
{"formula": "RbBiMnI6", "space_group": "P312", "property": "magnetic ordering temperature, exchange couplings and magnons", "method": {"name": "r²SCAN+U+rVV10 (U = 1.7 eV on Mn) fit to collinear orders' energies, with a classical Monte Carlo", "program": "The DFT code and UppASD 6.0.2", "known_error": "On oxides and fluorides with a U it was mostly too low, and came within a quarter of the measured ordering temperature for 7 of 9 in our first test but only 1 of 11 in a second, where it gave 0.1 to 2 times the measured one, and it was far too high for a ferromagnetic iodide."}, "notes": ["These values belong to the calculated collinear order, which may well not be the real one, and another order would have others.", "The couplings are from the energies of collinear orders, with the relaxed crystal held. 10 runs were made, in cells of up to 36 atoms. The k-meshes have 9 to 18 points.", "The Curie–Weiss temperature is much rougher than an ordering temperature, and can have the wrong sign where couplings compete.", "With the same couplings, quantum spins S would have mean-field and Curie–Weiss temperatures (S + 1)/S times as large as these classical ones.", "With a U the couplings and magnons may still be too strong. Classical spins order too low, which can hide that in the temperature.", "The values leave out spin–orbit coupling.", "The remaining notes are on the crystal's structure and ground state.", "In our tests on five chlorides and bromides, the gap in r²SCAN with a U was up to 1.5 eV too narrow.", "With spin–orbit coupling a gap in r²SCAN+U+rVV10 is usually too narrow, so it needn't be nearer the real one than the gap without.", "r²SCAN+U+rVV10 can choose the wrong magnetic order, or give one to a crystal that really has none."], "caution": "Some of these results are doubtful; see the notes after them.", "structure": {"cell": {"a": 7.744, "c": 7.7}, "sites": [["Rb", "1a", 0, 0, 0], ["Bi", "1d", "1/3", "2/3", 0.5], ["Mn", "1f", "2/3", "1/3", 0.5], ["I", "6l", 0.3797, 0.016, 0.2741]], "relaxed_in": "r²SCAN+U+rVV10 (U = 1.7 eV on Mn)", "starting_structure": "a calculated one from the Alexandria database"}, "values": {"neel_temperature_K": null}, "ground_state": {"method": "r²SCAN+U+rVV10", "program": "dft", "energy_above_hull_meV_per_atom": 41, "magnetic_order": "antiferromagnetic"}, "notes_on_the_results": {"notes": ["The fit is too poor for any of the figures below to be given as a value. Such a misfit comes from couplings of more than two spins, from orbitals that are filled differently in different orders, or from longer couplings than could be fitted.", "They are fitted to E = −Σ J e·e over pairs of unit vectors, so a positive J favours parallel spins. There are 2 couplings, out to 7.7 Å, which take in those of longer bonds. The fit misses the energies by 0.04 meV per spin, where those energies span 0.56 meV per spin. The spins are Mn 5.0 μB, by the orders' net moments.", "The chief couplings in meV, each with the first atom's number of such neighbours and how their spins lie: Mn–Mn −0.07 (2 at 7.70 Å, opposed), −0.11 (6 at 7.74 Å, 67% opposed).", "All of one atom's couplings add up to: Mn +0.35 meV. In such a sum each counts as positive where it favours this order. In the model, parallel spins lie 0.57 meV per spin above this order, with the structure held.", "Cooled in UppASD, the model ends in a spiral or canted state, 0.05 meV per spin below this order. That gain is 23.1% of the cooled state's energy. In that state the Mn–Mn pairs at 7.74 Å that are parallel in this order have a mean cosine of −0.50, and the Mn–Mn pairs at 7.74 Å that are opposed in this order have a mean cosine of −0.50. The gain is under twice what the fit misses its own energies by, so it doesn't show which state is really lower.", "In a classical Monte Carlo (UppASD) the cooled state orders at 1.0 K, against 1.8 K in mean field. That state isn't the collinear order that was calculated. The Curie–Weiss temperature is −3.0 K for these classical spins.", "The remaining notes are on the crystal's structure and ground state.", "The spins lie 7.7 Å or more apart and hardly couple, so they would be paramagnetic at all but the lowest temperatures.", "The ground state's band edges weren't searched for again with spin–orbit coupling, so its gap with that may be too wide."]}, "run_times": {"this_property": ["r²SCAN+U+rVV10 single point, 8 runs (spin-polarised): from 20 s (18 atoms, 18 k-points) to 57 s (36 atoms, 9 k-points) on 16 vCPUs (Intel Xeon), summing to 4.8 min.", "r²SCAN+U+rVV10 single point, 2 runs (18 atoms, 18 k-points, spin-polarised): 53 s each on 4 vCPUs (Intel Xeon).", "UppASD, classical Heisenberg Monte Carlo temperature scan with the model's ground state (2 spins and 8 couplings per cell, supercells of some thousands of spins): 27 s on 16 vCPUs (AMD EPYC).", "Together these used 90 vCPU-minutes."]}}